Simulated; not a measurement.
{"formula": "Zr12AuAl3", "space_group": "P4/mmm", "property": "optical response and colour of a metal", "method": {"name": "r²SCAN", "program": "dft", "known_error": "In our tests on 21 metals, its reflectance near 633 nm missed the measured one by 4 percentage points in the median, but by 19 to 28 in copper, TiN and AuAl₂, and in an earlier test by 38 in VN."}, "notes": ["The spectrum is that of independent particles, without local fields or spin–orbit coupling. The free electrons' damping isn't calculated, but taken as 0.1 eV. The transitions between bands are smeared by 0.1 eV, and their lifetimes, which would smooth peaks and dips, are left out.", "A reflectance is a flat surface's at normal incidence, and the colour is that of its mirror reflection in daylight. They and ε are means over polarisations. The film is free-standing and has that mean ε, and the sunlight is AM1.5G. The sphere is far smaller than the wavelength, and a value for a range is a mean over photon energy.", "The lowest plasmon is taken as the first energy at which ε₁ rises through zero with an ε₂ under 2, or under 5 if that zero is sharp. The strongest peak of energy loss can lie far higher. Over 8 eV ε₁ often grazes zero, so the plasmon can be many eV wide, and another zero could have counted. Its energy hasn't been tested against measurement."], "structure": {"cell": {"a": 4.365, "c": 17.575}, "sites": [["Zr", "1a", 0, 0, 0], ["Zr", "1b", 0, 0, 0.5], ["Zr", "2g", 0, 0, 0.2498], ["Zr", "4i", 0, 0.5, 0.1267], ["Zr", "4i", 0, 0.5, 0.3757], ["Au", "1c", 0.5, 0.5, 0], ["Al", "1d", 0.5, 0.5, 0.5], ["Al", "2h", 0.5, 0.5, 0.2491]], "relaxed_in": "r²SCAN", "starting_structure": "a guess, made by putting other elements into a known structure and scaling its cell"}, "values": {"unscreened_plasma_energy_of_free_electrons_eV": 3.12, "least_unscreened_plasma_energy_over_polarisations_eV": 2.92, "polarisation_of_plasmon_and_onset": "none, as they are those of the mean ε", "lowest_plasmon_eV": 15.95, "interband_onset_eV": null, "reflectance_percent": {"450 nm": 56, "550 nm": 56, "633 nm": 58, "650 nm": 59}, "permittivity_at_633_nm": {"ε1": -3.9, "ε2": 21}, "interband_ε2": {"0.5 eV": 72, "0.75 eV": 69, "1 eV": 53, "1.25 eV": 41, "1.5 eV": 34, "2 eV": 20, "3 eV": 14, "5 eV": 6.4}, "plasmonic_quality_−ε1/ε2_at_633_nm": 0.19, "colour_CIELAB": {"L*": 80, "a*": 0, "b*": 1, "C*": 1}, "sunlight_absorbed_by_an_opaque_piece_percent": 37, "daylight_through_a_10_nm_film_percent": 21, "width_of_hyperbolic_range_eV": 0.0, "absorption_of_a_small_sphere_in_water_um2_per_um3": {"400 to 700 nm": 15, "700 to 1350 nm": 3.9}, "mean_interband_ε2_from_800_to_2500_nm": 53}, "ground_state": {"method": "r²SCAN", "program": "dft", "energy_above_hull_meV_per_atom": 22, "magnetic_order": "none"}, "notes_on_the_results": {"notes": ["The free electrons' plasma energy is 3.12 eV (3.2 across c and 2.9 along c). The mean ε₁ first rises through zero at 0.58 eV, but with an ε₂ of 74 that is too damped to count as a plasmon. The lowest zero that is sharp, or has little loss, is the plasmon at 15.95 eV.", "Up to 8 eV, the mean ε₂ of the transitions between bands has a local peak of 8.1 at 7.4 eV. It is already over 1 at 0.3 eV, the lowest energy that is looked at, so no onset is given. A clear window, in which it stays under 1 just above the plasmon, is looked for only where the plasmon lies under 5 eV.", "The absorption of a small sphere of it in water has no strong, clear peak between 0.5 and 5 eV, but rises to 83 μm² per μm³ by 5 eV. The sphere's plasmon needs ε₁ near −3.5 and a small ε₂.", "From 6.65 eV to 6.84 eV, ε₁ is negative for one polarisation and positive for another, and that is the widest of several such stretches. But to count as hyperbolic it has to be larger in size than ε₂ in both, and no such range is 0.05 eV wide. Within that stretch it comes nearest at 6.79 eV, where ε is −0.53 + 7.3i across c and 0.58 + 7.7i along c."]}, "run_times": {"this_property": ["r²SCAN single point with independent-particle optics (16 atoms, 196 k-points, 98-point k-mesh for the optics, 244 bands, k·p interpolation between the k-points): 2.8 min on 4 vCPUs (AMD EPYC)."]}}